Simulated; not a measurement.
{"material": "amorphous Ga₀.₈In₀.₂O₁.₂₉N₀.₁₄ on 4H-SiC", "family": "amorphous insulators on GaN and silicon carbide", "design": {"channel": "4H-SiC", "host": "Ga", "guest": "In", "share": 0.2, "nitrogen": 0.1}, "what": "band alignment of amorphous Ga₀.₈In₀.₂O₁.₂₉N₀.₁₄ on 4H-SiC(0001)", "method": "The line-up is the mean of 10 stacks in r²SCAN, and the insulator's edges are the median of 6 vibrating cells in dielectric-dependent PBE0. All were quenched with the learned potential PET-MAD. The channel's edges are HSE06's, with spin–orbit coupling. The code is our DFT code, but for the channel's lattice and spin–orbit shift and the permittivity, which are VASP's. The interfaces are abrupt, with no interlayer. A stack has a gap if r²SCAN gives it over 0.3 eV at its one k-point. The others are averaged in, and the barriers are unsound if they are the majority. The optical permittivity is from r²SCAN in VASP.", "check_against_measurements": {"summary": "Barriers for holes were compared with 18 photoemission values from three groups, mostly of simple oxides on GaN. A change of insulator within one group's values was 0.63 eV off, against 1.03 eV for predicting no change, but among the metal oxides alone it was hardly better than predicting no change. Barriers for electrons failed the same check (1.6 eV off, no better than no change), and oxynitrides, the interface's own dipole and the other properties are unchecked.", "properties": {"barrier for holes": {"bar": "missed, with an error in a change of 0.63 eV, where 0.5 was allowed and predicting no change gives 1.03", "least_change_taken_as_resolved": "0.65 eV"}}, "failed": {"barrier for electrons": "an error in a change of 1.63 eV, against a bar of 0.50 and 1.60 for predicting no change"}}, "known_limit": "Against 12 measured cases on GaN and SiC, ten of this method's conduction edges were within about 0.8 eV, as often high as low. MgO's was about 3 eV too low, and that of an oxide of Al and Ti 1.5 eV too high. So a change in the barrier for electrons between insulators was no better than predicting none.", "caveats": ["By our own rule, a cell is partly crystallised if its cations' strongest Bragg peak is over half a perfect crystal's. Glassy ones have 0.15 to 0.4 of it, and some lie between.", "The hybrid's gaps of these glasses can miss those of real films by about 2 eV either way. Silica's is 9.9 eV against a measured 8.9 (Afanas'ev and Stesmans, 2000), and MgO's barriers on GaN are 2.3 eV for holes and 0.1 for electrons, against a measured 1.2 and 2.8 (Supardan and colleagues, 2019)."], "percent_of_stacks_with_a_gap": 100.0, "channel_gap_ev": 3.137, "values": {"electron_barrier_ev": -1.732, "hole_barrier_ev": 2.193, "insulator_gap_ev": 3.598, "density_g_cm3": 5.459, "optical_permittivity": 3.911}, "standard_errors_of_sampling": {"electron_barrier_ev": 0.096, "hole_barrier_ev": 0.107, "insulator_gap_ev": 0.066, "density_g_cm3": 0.027, "optical_permittivity": 0.033}, "partly_crystallised_but_counted_with_the_rest": {"stacks": "0 of 10", "cells_of_the_glass": "0 of 6"}, "definitions": "The barrier for holes is the channel's valence edge less the insulator's, and that for electrons is the insulator's conduction edge less the channel's. By our own rule, the glass's valence edge passes over one filled level for every 20 anions, which in oxides usually puts it 0.2 to 0.7 eV under the highest, and with nitrogen can put it further. Its conduction edge passes over up to as many empty levels that are spread over fewer than ten atoms.", "run_times": ["r²SCAN and HSE06 on the channel's crystal in our DFT code (8 atoms): 8 s on 16 vCPUs (Intel Xeon).", "melt, quench and vibrations of the glass with PET-MAD, 6 runs (124 atoms): 2,770 to 3,298 s each on 4 vCPUs (AMD EPYC).", "r²SCAN relaxation of the glass in our DFT code, 6 runs (124 atoms): 160 to 546 s each on 16 vCPUs (AMD EPYC, Intel Xeon).", "levels of the glass in our DFT code, once with HSE06 and twice with dielectric-dependent PBE0, 6 runs (124 atoms): 528 to 2,396 s each on 16 vCPUs (AMD EPYC, Intel Xeon).", "melt and quench of the insulator on the channel with PET-MAD, 10 runs (301 atoms): 838 to 1,819 s each on 16 vCPUs (AMD EPYC, Intel Xeon).", "r²SCAN relaxation of the stack in our DFT code, 10 runs (397 atoms): 209 to 415 s each on 16 vCPUs (AMD EPYC, Intel Xeon)."]}